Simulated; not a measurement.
{"formula": "LaYbSe3", "space_group": "Cmcm", "property": "orbital make-up of the electronic states", "method": {"name": "r²SCAN+rVV10, with Löwdin's projections of the states", "program": "our DFT code", "known_error": "In our tests on 61 crystals, our DFT code and VASP agreed within 0.05 eV on a centre and 1 point on a share nine times in ten, but another choice of orbitals often changes a share by 10 to 60% of itself, and typically moves a centre by 0.1 eV, or by 0.3 for an early metal's d and 0.7 for a metal's p."}, "notes": ["Our DFT code projects the states on free atoms' orbitals, made orthogonal by Löwdin's method, and our own script averages over energy, so counts and shares are approximate.", "A shell's centre is the mean energy of the middle 80% of its filled states, over all its element's atoms, and its marks are the means around their 10% and 90% points. Its count includes its share of the bonds, so a formally empty shell has one too.", "Energies are from the Fermi level, and states are counted down to −12 eV, or −17 for La 5d, Yb 5d and Se 4p. A shell may have gaps between its marks, so its centre is a mean and needn't be a level. Weight in a distant band can pull a mark far out, and the centre too.", "Densities of states are of both spins, and are converged to about 5%, except beside narrow peaks and in dips. Those at the Fermi level are averaged over about 0.1 eV, so beside a steep edge they take in its tail.", "The rest of the states lies in shells that aren't named, such as most elements' outer s, or in no orbital, as between the atoms. Most metals' empty p shells aren't projected on, so their neighbours' counts and shares take in part of that weight.", "The d shells of La and Yb are wide enough to take in part of the neighbours' states, so their weight in the filled states and at the Fermi level can be too high.", "The f shell of La is empty in the free atom, so its count is mixed in from other states, and its weight in the filled states and at the Fermi level depends much on the projection.", "These states are calculated without spin–orbit coupling, which would split Se 4p and Yb 4f.", "The remaining notes are on the crystal's structure and ground state.", "r²SCAN binds trivalent Yb too weakly, by about 0.6 eV for each Yb atom beyond its usual error, and divalent YbCl₂ by 0.4, in our tests against measurement. It also puts Yb's filled 4f levels too high, which narrows the gap of a compound of divalent Yb or closes it.", "r²SCAN+rVV10 can give a metal moments that are too large, or that the real one lacks, and can choose the wrong order."], "caution": "The crystal's structure or ground state is in some doubt; see the notes after the results.", "values": {"filled_shells": {"La 5d": {"electrons_per_atom": 1.8, "centre_eV": null, "lower_mark_eV": null, "upper_mark_eV": -0.9}, "La 4f": {"electrons_per_atom": 0.2, "centre_eV": -1.35, "lower_mark_eV": -3.7, "upper_mark_eV": -0.4}, "Yb 5d": {"electrons_per_atom": 2.0, "centre_eV": null, "lower_mark_eV": null, "upper_mark_eV": -1.1}, "Yb 4f": {"electrons_per_atom": 13.3, "centre_eV": -1.45, "lower_mark_eV": -2.2, "upper_mark_eV": -0.7}, "Se 4p": {"electrons_per_atom": 4.6, "centre_eV": -1.91, "lower_mark_eV": -3.3, "upper_mark_eV": -0.6}}, "states_at_the_fermi_level_per_eV_per_atom": 0.3, "mean_states_per_eV_per_atom_in_ranges_from_the_fermi_level": {"−1.5 to 0 eV": 1.62, "−0.3 to 0 eV": 0.38, "0 to 0.3 eV": 0.61, "0 to 1.5 eV": 0.13}, "shares_at_the_fermi_level_percent": {"Yb 4f": 75, "Se 4p": 21, "Yb 5d": 1, "La 5d": 1, "La 4f": 1, "the rest": 1}, "states_at_the_fermi_level_per_eV_per_atom_of_its_element": {"La 5d": 0.014, "La 4f": 0.013, "Yb 5d": 0.017, "Yb 4f": 1.11, "Se 4p": 0.1}}, "structure": {"cell": {"a": 4.095, "b": 13.018, "c": 10.036}, "sites": [["La", "4c", 0, 0.2524, 0.25], ["Yb", "4a", 0, 0, 0], ["Se", "4c", 0, 0.9178, 0.25], ["Se", "8f", 0, 0.3562, 0.5634]], "relaxed_in": "r²SCAN+rVV10", "starting_structure": "a measured one from the Crystallography Open Database"}, "ground_state": {"method": "r²SCAN+rVV10", "program": "our DFT code", "energy_above_hull_meV_per_atom": 34, "magnetic_order": "antiferromagnetic"}, "notes_on_the_results": {"notes": ["Part of La 5d lies far down, among the s bands, which pull its lower mark down to −10.4 eV, and can pull its centre too, which comes out at −2.80 eV, so neither is given as a value.", "Part of Yb 5d lies far down, among the s bands, which pull its lower mark down to −12.1 eV, and can pull its centre too, which comes out at −4.40 eV, so neither is given as a value.", "Within 1.5 eV of the Fermi level the density of states, per eV and atom and averaged over about 0.1 eV, is highest (3.44) at the lower end of that range. Unaveraged, it is under 0.002, as in a gap or a very light band, from about +0.54 to +1.39 eV.", "The remaining notes are on the crystal's structure and ground state.", "Learned potentials relaxed some other structures of this formula and put them higher, and DFT didn't calculate them, so one may still be lower.", "With an open 4f shell on Yb, the crystal may really have a gap: in our tests r²SCAN left none in NaYbS₂, to which HSE06 gave 2.2 eV.", "Spin–orbit coupling takes the ground state's density of states at the Fermi level from 0.30 to 0.41 per eV per atom."]}, "run_times": {"this_property": ["Our DFT code, r²SCAN+rVV10 single point with density of states, with its SCF unconverged (20 atoms, 120 k-points, 630-point k-mesh for the density of states, spin-polarised): 6.4 min on 16 vCPUs (AMD EPYC).", "Our DFT code, r²SCAN+rVV10 single point with density of states (20 atoms, 120 k-points, 630-point k-mesh for the density of states, spin-polarised): 7.0 min on 32 vCPUs (AMD EPYC).", "Together these used 5.4 vCPU-hours."]}}